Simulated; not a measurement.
{"formula": "ScNbO4", "space_group": "P2/c", "property": "point defect", "of": {"defect": "Nb on Sc's site"}, "method": {"name": "DD-RSH-CAM supercell at one k-point, with the atoms relaxed from where r²SCAN left them after a search in PBEsol, and corrected for its size", "program": "VASP 6.6.1, with our DFT code for the band gap and the permittivities, and pydefect 0.10.1 for the correction", "known_error": "This sort of defect wasn't checked systematically, but donors' levels deeper than 0.1 eV were 0.4 eV from measured ones on average, and anion vacancies' 0.2 eV; those tests had no relaxation in the hybrid."}, "notes": ["Charges from +2 to −2 were calculated, in a supercell of 96 atoms whose images lie 11.2 Å apart. There, at one mean-value k-point, away from Γ, VASP relaxed 31 defect structures with PBEsol, and then, with r²SCAN, the best at each charge that the defect held. A relaxation stops, often at its first step in the second functional, once it is predicted to gain under 4 meV more in the first or 8 meV in the second, and that gain is counted. One that runs out of steps may have up to 50 meV left. The size correction (after Kumagai and Oba) uses a static permittivity of 19 to 32 by axis.", "Where Nb has a partly filled d or f shell, its levels are less sure, since its starting structures and spins come from semilocal functionals, and a hybrid too can misplace such a shell.", "Each charge's spin was chosen at a k-point that splits degenerate levels, and in PBEsol unless another came close there, so a higher one may be the true one. Only the nearest neighbours are listed, so longer bonds may be left out.", "The remaining notes are on the crystal's structure and ground state.", "In a wide-gap oxide of Ti, V, Nb, Ta, Mo or W, the gap in r²SCAN is typically 0 to 15% below the measured edge of absorption, by our tests."], "caution": "Some of these results are doubtful; see the notes after them.", "values": {"host_band_gap_eV": 6.3, "stable_charges": [2, 1, 0, -1], "transition_levels": [{"charges": "+2/+1", "above_valence_band_eV": 4.24, "below_conduction_band_eV": 2.07}, {"charges": "+1/0", "above_valence_band_eV": 4.82, "below_conduction_band_eV": 1.49}, {"charges": "0/-1", "above_valence_band_eV": 5.27, "below_conduction_band_eV": 1.03}], "capture_of_a_carrier": {"charge_before": 1, "captures": "hole", "zero_phonon_line_eV": 4.24, "relaxation_energy_eV": 0.97, "mean_phonon_energy_meV": 90, "huang_rhys_factor": 10.8, "classical_barrier_to_nonradiative_capture_eV": 2.73, "emission_peak_if_radiative_eV": 3.26, "emission_width_at_300_K_eV": 0.72}}, "structure": {"cell": {"a": 4.821, "b": 5.689, "c": 5.093, "beta": 91.08}, "sites": [["Sc", "2e", 0, 0.1824, 0.25], ["Nb", "2f", 0.5, 0.6838, 0.25], ["O", "4g", 0.236, 0.1144, 0.5928], ["O", "4g", 0.2815, 0.3937, 0.0621]], "relaxed_in": "r²SCAN", "starting_structure": "a calculated one from the Materials Project"}, "ground_state": {"method": "r²SCAN", "program": "our DFT code", "energy_above_hull_meV_per_atom": 0, "magnetic_order": "none"}, "notes_on_the_results": {"notes": ["VASP then relaxed the perfect cell and five of the defect's structures in DD-RSH-CAM, on the same lattice. The perfect cell's atoms moved by up to 0.03 Å, which gained 0.32 eV, and the defect's structures were given the same moves beforehand. The valence-band top is the perfect cell's highest level, moved by r²SCAN's step from its k-point to the true top. The gap of 6.30 eV is DD-RSH-CAM's by our DFT code on r²SCAN's structure, plus the 0.14 eV by which relaxing widened it at the cell's k-point. DD-RSH-CAM's share of exact exchange falls from 100% at short range to 20% at long range, which is the inverse of the crystal's electronic permittivity, and is half way between at 0.3 Å. Where a band edge is made of d levels whose shell isn't full, DD-RSH-CAM's gap can be far too wide: by 1 to 3 eV in the monoxides from MnO to NiO (Liu et al., 2020, J. Phys.: Condens. Matter 32, 015502). In our tests it is 0.7 eV too wide in TiO₂, whose shell is empty, and in LiCoO₂, whose cobalt has no moment, it is 6.5 eV where HSE06 gives 4.2.", "With r²SCAN, VASP also ran the states that are stable or nearly so in a larger supercell, of 240 atoms whose images lie 15.4 Å apart, but at a charge of −2, a filled level lies too near an empty one there to be sure that it holds its electrons. So they all keep the first cell's energies, of which that state's is less sure than usual.", "As the Fermi level rises through the gap, the defect's charge goes from +2 to +1, then 0, then −1. (+2/+1) lies 4.24 eV above the valence-band top and 2.07 eV below the conduction-band bottom. (+1/0) lies 4.82 eV above the valence-band top and 1.49 eV below the conduction-band bottom. (0/−1) lies 5.27 eV above the valence-band top and 1.03 eV below the conduction-band bottom.", "Counting from the valence-band top, the study from r²SCAN's energies, in HSE06's gap of 5.1 eV, has (+2/+1) at 3.86 eV; (+1/0) at 4.20 eV; (0/−1) at 4.59 eV. That puts (+2/+1) 1.27 eV, (+1/0) 0.93 eV and (0/−1) 0.54 eV below HSE06's conduction-band bottom.", "At a charge of +2, it has 6 O at 1.90 to 2.14 Å, where Sc had 6 O at 2.07 to 2.20 Å. At a charge of +1, with one unpaired electron and 85% of the atoms' spin on one Nb, it has 6 O at 1.98 to 2.14 Å, where Sc had 6 O at 2.07 to 2.20 Å. At a charge of 0, with two unpaired electrons and 82% of the atoms' spin on one Nb, it has 6 O at 2.09 to 2.16 Å, where Sc had 6 O at 2.07 to 2.20 Å. At a charge of −1, with three unpaired electrons and 85% of the atoms' spin on two Nb, it has 6 O at 2.05 to 2.16 Å, where Sc had 6 O at 2.07 to 2.20 Å.", "At a charge of −2 it can rearrange, but the best such structure that was found misses being stable by 0.32 eV where it comes nearest: it has 6 O at 1.98 to 2.37 Å, where Sc had 6 O at 2.07 to 2.20 Å, and lies 0.5 Å off the site.", "The defect's own relaxation in DD-RSH-CAM gained 0.05 eV at +2, 0.03 eV at +1, 0.16 eV at 0, 0.50 eV at −1 and 0.46 eV at −2.", "At a charge of +1 the defect can capture a hole from the valence-band top, which frees 4.24 eV. The atoms then move, by 1.3 amu^½ Å in mass-weighted distance, and give 0.97 eV to phonons, so the emission peaks at 3.26 eV. Of that relaxation, 0.32 eV is the correction for the cell's size, mostly for the ions' polarisation beyond it. The motion and its forces are only those within the cell. By the forces that set off that motion, the phonons' mean energy is 90 meV, and so the Huang–Rhys factor is 11. That makes the band 0.70 eV wide at half its height in the cold, and 0.72 eV at 300 K. The two states' parabolas cross 2.7 eV up, which is the classical barrier to capture without light. Any error in DD-RSH-CAM's gap passes into these energies. Stiff modes rule the phonons' mean energy, so the Huang–Rhys factor is a lower bound. This isn't the light of a transition within Nb's own d or f shells, which wasn't calculated. This hybrid's light wasn't checked against measurement.", "In the study in r²SCAN, the last electron at a charge of −1 is bound hardly more deeply, if at all, than one that traps itself in the perfect crystal, which gains 0.40 eV with its self-interaction avoided. So it may belong or pass to the host, and that charge may not be stable."]}, "run_times": {"this_property": ["Our DFT code, r²SCAN DFPT permittivity and Born charges with their ground state (12 atoms, 72 k-points, further k-points of its own for the field's response): 8 s on 16 vCPUs (AMD EPYC).", "Our DFT code, RPA@r²SCAN dielectric matrix at one q-point with its ground state (12 atoms, 4 k-points, 1,253 empty bands, 150 eV screening cutoff): 18 s on 16 vCPUs (AMD EPYC).", "Our DFT code, DD-RSH-CAM single point (12 atoms, 40 k-points): 40 s on 16 vCPUs (AMD EPYC).", "Our DFT code, DD-RSH-CAM's screened stand-in single point with band energies (12 atoms, 40 k-points, bands at 12 k-points): 88 s on 16 vCPUs (AMD EPYC).", "Our DFT code, r²SCAN single point (12 atoms, 72 k-points): 7 s on 4 vCPUs (AMD EPYC).", "Our DFT code, HSE06 single point with band energies (12 atoms, 40 k-points, bands at 12 k-points): 70 s on 16 vCPUs (AMD EPYC).", "Our DFT code, r²SCAN single point with band energies (12 atoms, 144 k-points, bands at 4 k-points): 11 s on 4 vCPUs (AMD EPYC).", "Our DFT code, r²SCAN DFPT Γ-point phonons, permittivity and Born charges with their ground state (12 atoms, 72 k-points, further k-points of its own for the field's response): 17 s on 16 vCPUs (AMD EPYC).", "pydefect, finite-size charge corrections, 36 runs: 2 to 3 s each on 4 vCPUs, summing to 88 s.", "Its runs, timed or not, include those on the perfect crystal, and the semilocal search for the defect's structures."]}}